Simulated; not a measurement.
{"formula": "Sc6CuC4", "space_group": "Cmcm", "property": "plasma frequency and Fermi velocity", "method": {"name": "r²SCAN", "program": "The DFT code and BoltzTraP2 26.3.1", "known_error": "In our tests on 28 metals, its plasma frequencies missed the measured ones by 13% in the median and were mostly too high, most of all in the magnets Fe and FeSn, at 1.7 and 2.6 times the measured."}, "notes": ["BoltzTraP2 interpolated the bands from 840 irreducible k-points. The sums over the Fermi surface are at 300 K, without spin–orbit coupling. The plasma frequency is Drude's, unscreened. All electrons are taken to have one mean free path λ, which isn't calculated. Correlations that make electrons heavier are left out."], "values": {"plasma_frequency_eV": 1.91, "rms_fermi_velocity_1e5_m_per_s": 2.74, "resistivity_times_mean_free_path_1e-16_ohm_m2": 42.2, "lowest_plasma_frequency_eV": 0.86, "highest_plasma_frequency_eV": 3.05, "resistivity_times_mean_free_path_along_best_axis_1e-16_ohm_m2": 18.0, "resistivity_times_mean_free_path_along_worst_axis_1e-16_ohm_m2": 130}, "structure": {"cell": {"a": 3.428, "b": 11.058, "c": 17.417}, "sites": [["Sc", "4a", 0, 0, 0], ["Sc", "4c", 0, 0.1755, 0.25], ["Sc", "8f", 0, 0.2697, 0.5754], ["Sc", "8f", 0, 0.47, 0.1464], ["Cu", "4c", 0, 0.8688, 0.25], ["C", "8f", 0, 0.0946, 0.1342], ["C", "8f", 0, 0.363, 0.0413]], "relaxed_in": "r²SCAN", "starting_structure": "a calculated one from the Alexandria database"}, "ground_state": {"method": "r²SCAN", "program": "dft", "energy_above_hull_meV_per_atom": 109, "magnetic_order": "none"}, "notes_on_the_results": {"notes": ["The plasma frequency is 3.05 eV along a, 0.95 along b and 0.86 along c, with a root mean square of 1.91. On their own k-mesh, these sums have 0.28 states per eV and atom at the Fermi level.", "The resistivity times λ is 18.0 × 10⁻¹⁶ Ω m² along a, 125 along c and 130 along b, with a harmonic mean of 42.2."]}, "run_times": {"this_property": ["r²SCAN single point with band energies, 7 runs (22 atoms, 160 k-points): from 20 s (bands at 54 k-points) to 2.1 min (bands at 840 k-points) on 16 vCPUs (Intel Xeon), summing to 7.1 min.", "BoltzTraP2, band interpolation and Boltzmann transport, 4 runs (22 atoms, 9 bands): from 2 s (54 irreducible k-points) to 5 s (840 irreducible k-points) on 4 vCPUs (AMD EPYC), summing to 12 s.", "Together these used 1.9 vCPU-hours."]}}